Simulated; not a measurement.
{"formula": "KMnP", "space_group": "P4/nmm", "property": "electronic permittivity and Born charges", "method": {"name": "HSE06 perturbation theory, with the ions held, on the structure from r²SCAN, in its magnetic order", "program": "dft", "known_error": "In our tests of HSE06 on 15 magnetic insulators, beside four in which it gave no value or didn't finish, the electronic permittivity was typically 6% from the measured one, and no crystal's mean error was much over 10%, except in two compounds of Eu, whose values were 20 and 51% too high."}, "notes": ["The indices and the reflectance, at normal incidence, hold well below the gap and above the vibrations, and the polarisability is by Clausius and Mossotti's relation. A single permittivity is a mean over directions, and the single index and the reflectance follow from the mean electronic permittivity. The principal indices are listed lowest first, and the birefringence is their spread.", "Tensors have x along a and y in the plane of a and b, and a Born tensor is that of the atom at its site's listed position, with a row for each direction of the field.", "The structure's stability wasn't tested in HSE06.", "The remaining notes are on the crystal's structure and ground state.", "r²SCAN can choose the wrong magnetic order, or give one to a crystal that really has none."], "caution": "Some of these results are doubtful; see the notes after them.", "values": {"electronic_permittivity": 6.35, "refractive_index": 2.52, "principal_refractive_indices": [2.227, 2.653, 2.653], "birefringence": 0.426, "reflectance_below_the_gap": 0.186, "electronic_polarisability_Å3_per_formula_unit": 10.4, "electronic_permittivity_tensor": [[7.04, 0, 0], [0, 7.04, 0], [0, 0, 4.96]], "born_charges_e": [{"site": "K", "mean": 1.13, "tensor": [[1.04, 0, 0], [0, 1.04, 0], [0, 0, 1.32]]}, {"site": "Mn", "mean": 1.2, "tensor": [[1.66, 0, 0], [0, 1.66, 0], [0, 0, 0.29]]}, {"site": "P", "mean": -2.33, "tensor": [[-2.69, 0, 0], [0, -2.69, 0], [0, 0, -1.61]]}]}, "structure": {"origin_choice": 2, "cell": {"a": 4.215, "c": 7.688}, "sites": [["K", "2c", 0.25, 0.25, 0.3531], ["Mn", "2a", 0.75, 0.25, 0], ["P", "2c", 0.25, 0.25, 0.8256]], "relaxed_in": "r²SCAN", "starting_structure": "a measured one from the Crystallography Open Database"}, "ground_state": {"method": "r²SCAN", "program": "dft", "energy_above_hull_meV_per_atom": 0, "magnetic_order": "antiferromagnetic"}, "notes_on_the_results": {"notes": ["Where the gap without exact exchange is narrow or closed, as it is here, HSE06's electronic permittivity can be far off.", "The remaining notes are on the crystal's structure and ground state.", "Without a U, the gap in r²SCAN of a compound with moments on an open d shell can be several times too narrow."]}, "run_times": {"this_property": ["HSE06 single point (12 atoms, 32 k-points, spin-polarised): 35 s on 16 vCPUs (AMD EPYC).", "HSE06 DFPT permittivity and Born charges with their ground state (12 atoms, 32 k-points, 400-point k-mesh for the field's response in a reduced basis, 784-point k-mesh for the sum of the electric susceptibility, 9-point k-mesh for the exact exchange in that response, spin-polarised): 38 min on 32 vCPUs (Intel Xeon).", "Together these used 21 vCPU-hours."]}}